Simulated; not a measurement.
{"formula": "C16H8F4N2S2", "space_group": "P2_1/c", "property": "self-trapping of a carrier as a small polaron", "of": {"carrier": "hole"}, "method": {"name": "r²SCAN+rVV10 supercell at one k-point, searched from several distortions in PBEsol, with the carrier's self-interaction avoided by taking its energy from an orbital of the distorted, neutral cell and its forces from a run with a twentieth of it, and corrected for the cell's size", "program": "VASP 6.6.1, with our DFT code for the permittivities, and pydefect 0.10.1 for the correction", "known_error": "In 34 cases in oxides and halides, of which only three were free holes, it agreed with measurement on whether a carrier traps itself."}, "notes": ["The supercell has 128 atoms, and its images lie 9.3 Å apart. In that cell, at one mean-value k-point, away from Γ, VASP relaxed five starting distortions with PBEsol, and then with r²SCAN+rVV10 the lowest that stayed localised. In r²SCAN+rVV10, at that k-point, the undistorted cell's highest filled orbital is 48% on C and 46% on S, counting only what lies within spheres about the atoms. The hole's level is the energy of the highest filled orbital of the distorted, neutral cell.", "The remaining notes are on the crystal's structure and ground state.", "In a crystal of molecules, the gap in r²SCAN+rVV10 was typically 35 to 45% narrower than by G₀W₀ in our tests."], "caution": "Some of these results are doubtful; see the notes after them.", "structure": {"cell": {"a": 5.6, "b": 7.469, "c": 16.938, "beta": 92.32}, "sites": [["C", "4e", 0.0177, 0.0283, 0.3448], ["C", "4e", 0.0308, 0.0474, 0.7287], ["C", "4e", 0.1619, 0.6306, 0.1224], ["C", "4e", 0.2504, 0.0145, 0.7674], ["C", "4e", 0.3259, 0.6333, 0.5126], ["C", "4e", 0.3352, 0.0234, 0.057], ["C", "4e", 0.4118, 0.5953, 0.2305], ["C", "4e", 0.495, 0.6538, 0.4552], ["H", "4e", 0.1026, 0.6293, 0.7442], ["H", "4e", 0.1883, 0.01, 0.3761], ["H", "4e", 0.2959, 0.0734, 0.8245], ["H", "4e", 0.4173, 0.1289, 0.2407], ["N", "4e", 0.3707, 0.6665, 0.1586], ["S", "4e", 0.1014, 0.7069, 0.0242], ["F", "4e", 0.1747, 0.0522, 0.1117], ["F", "4e", 0.5, 0.6978, 0.9114]], "relaxed_in": "r²SCAN+rVV10", "starting_structure": "a measured one from the Crystallography Open Database"}, "values": {"trapping_energy_eV": null}, "ground_state": {"method": "r²SCAN+rVV10", "program": "our DFT code", "energy_above_hull_meV_per_atom": 362, "magnetic_order": "none"}, "notes_on_the_results": {"notes": ["The numbers below aren't settled, and the hole may not be trapped at all, since it is spread over many atoms, and bound only by the correction for the cell's size.", "A localised hole gains only 0.03 eV over a free one at the valence-band top, which is too little to tell whether it traps itself. Its level lies 0.22 eV above that edge, and the distortion costs 0.19 eV of that.", "24% of its orbital is on one S, with 24% on another S nearby. The first S's 2 bonds to C, of 1.75 to 1.78 Å, shorten by 0.01 Å.", "These energies already include pydefect's correction for the cell's small size, mostly for the ions' polarisation beyond it. It lowers the hole's energy by 0.04 eV and deepens its level by 0.09 eV, but those parts depend on the supercell, and only the totals belong to the crystal. The correction uses a high-frequency permittivity of 2.9 to 3.3 by axis, and a static permittivity of 3.2 to 3.7 by axis.", "Starting from a distortion around C didn't leave the hole there in PBEsol.", "Hopping barrier: not settled, since the carrier's equivalent sites lie too far apart for this cell.", "The remaining notes are on the crystal's structure and ground state.", "Its volume ends 7% smaller than in the measured structure from which it began. The calculation leaves out thermal and zero-point expansion."]}, "run_times": {"this_property": ["Our DFT code, r²SCAN single point, 2 runs (64 atoms): 9 s (12 k-points) and 23 s (70 k-points) on 16 vCPUs (Intel Xeon).", "Our DFT code, r²SCAN single point with band energies, 3 runs (64 atoms, 12 k-points): from 23 s (bands at 42 k-points) to 41 s (bands at 57 k-points) on 16 vCPUs (Intel Xeon), summing to 88 s.", "Our DFT code, r²SCAN DFPT Γ-point phonons, permittivity and Born charges with their ground state (64 atoms, 12 k-points, further k-points of its own for the field's response): 4.2 min on 16 vCPUs (Intel Xeon).", "pydefect, finite-size charge corrections, 6 runs: 3 to 9 s each on 4 vCPUs (Intel Xeon), summing to 36 s."]}}